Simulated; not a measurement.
{"formula": "C12H20CuN12Na2O18", "space_group": "P-1", "property": "electric field gradients and quadrupole couplings", "method": {"name": "r²SCAN+rVV10", "program": "dft", "known_error": "In our tests on 74 crystals, none a known magnet or with a U, 83 quadrupole couplings lay typically 10% from the measured ones, but small ones can be far off, and in four salts with nearly degenerate d orbitals Fe's Mössbauer splittings were mostly 1.6 to 3 times too large."}, "notes": ["The gradients are for atoms at rest. Vzz is the tensor's principal value of largest size. A coupling is the size of eQVzz/h, for the isotope's tabulated quadrupole moment Q (Stone, IAEA, INDC(NDS)-0833, 2021). A site's number counts its element's sites in the structure's order.", "The gradients are those of the magnetic state, whose order, uneven filling of the orbitals or slight distortion can give a site a gradient or an asymmetry that the structure's symmetry forbids. Where it makes a site's atoms differ, the largest is given. An NQR line leaves out the hyperfine field of that order, which would split it.", "Our tests had no ²H, and no ¹⁴N in a molecule. Where water or a CH₃, NH₃ or NH₄ group turns, a measured coupling is an average, and can be far smaller.", "The remaining notes are on the crystal's structure and ground state.", "r²SCAN binds monovalent Cu in oxides too weakly against divalent Cu and the metal, by about 0.1 eV for each Cu atom in our test against measurement. So it makes Cu₂O unstable against CuO and Cu, though the real one is stable.", "Without a U, the gap in r²SCAN+rVV10 of a compound with moments on an open d shell can be several times too narrow.", "r²SCAN+rVV10 can choose the wrong magnetic order, or give one to a crystal that really has none."], "caution": "Some of these results are doubtful; see the notes after them.", "values": {"sites": {"Na": {"Vzz_1e21_V_per_m2": 0.36, "asymmetry": 0.3, "isotope": "23Na", "quadrupole_coupling_size_MHz": 0.899, "highest_NQR_line_MHz": 0.456}, "Cu": {"Vzz_1e21_V_per_m2": -4.47, "asymmetry": 0.96, "Vzz_axis": "at 87° to its shortest bond (to N)", "isotope": "63Cu", "quadrupole_coupling_size_MHz": 23.8, "highest_NQR_line_MHz": 13.6}, "C1": {"Vzz_1e21_V_per_m2": 2.54, "asymmetry": 0.57}, "C2": {"Vzz_1e21_V_per_m2": 2.65, "asymmetry": 0.58}, "C3": {"Vzz_1e21_V_per_m2": 2.65, "asymmetry": 0.58}, "C4": {"Vzz_1e21_V_per_m2": 2.75, "asymmetry": 0.64}, "C5": {"Vzz_1e21_V_per_m2": 2.76, "asymmetry": 0.65}, "C6": {"Vzz_1e21_V_per_m2": 2.78, "asymmetry": 0.46}, "O1": {"Vzz_1e21_V_per_m2": -14.4, "asymmetry": 0.83, "isotope": "17O", "quadrupole_coupling_size_MHz": 8.91, "highest_NQR_line_MHz": 2.42}, "O2": {"Vzz_1e21_V_per_m2": -14.1, "asymmetry": 0.48, "isotope": "17O", "quadrupole_coupling_size_MHz": 8.7, "highest_NQR_line_MHz": 2.51}, "O3": {"Vzz_1e21_V_per_m2": -12.1, "asymmetry": 0.77, "isotope": "17O", "quadrupole_coupling_size_MHz": 7.51, "highest_NQR_line_MHz": 2.06}, "O4": {"Vzz_1e21_V_per_m2": -12.3, "asymmetry": 0.74, "isotope": "17O", "quadrupole_coupling_size_MHz": 7.61, "highest_NQR_line_MHz": 2.1}, "O5": {"Vzz_1e21_V_per_m2": -12.3, "asymmetry": 0.78, "isotope": "17O", "quadrupole_coupling_size_MHz": 7.62, "highest_NQR_line_MHz": 2.09}, "O6": {"Vzz_1e21_V_per_m2": -12.1, "asymmetry": 0.5, "isotope": "17O", "quadrupole_coupling_size_MHz": 7.47, "highest_NQR_line_MHz": 2.15}, "O7": {"Vzz_1e21_V_per_m2": -12.2, "asymmetry": 0.82, "isotope": "17O", "quadrupole_coupling_size_MHz": 7.56, "highest_NQR_line_MHz": 2.06}, "O8": {"Vzz_1e21_V_per_m2": -13.7, "asymmetry": 0.86, "isotope": "17O", "quadrupole_coupling_size_MHz": 8.5, "highest_NQR_line_MHz": 2.3}, "O9": {"Vzz_1e21_V_per_m2": -13.7, "asymmetry": 0.57, "isotope": "17O", "quadrupole_coupling_size_MHz": 8.48, "highest_NQR_line_MHz": 2.41}, "N1": {"Vzz_1e21_V_per_m2": 5.57, "asymmetry": 0.32, "isotope": "14N", "quadrupole_coupling_size_MHz": 2.75, "highest_NQR_line_MHz": 2.29}, "N2": {"Vzz_1e21_V_per_m2": -6.48, "asymmetry": 0.53, "isotope": "14N", "quadrupole_coupling_size_MHz": 3.2, "highest_NQR_line_MHz": 2.83}, "N3": {"Vzz_1e21_V_per_m2": -6.39, "asymmetry": 0.54, "isotope": "14N", "quadrupole_coupling_size_MHz": 3.16, "highest_NQR_line_MHz": 2.8}, "N4": {"Vzz_1e21_V_per_m2": -6.31, "asymmetry": 0.51, "isotope": "14N", "quadrupole_coupling_size_MHz": 3.12, "highest_NQR_line_MHz": 2.74}, "N5": {"Vzz_1e21_V_per_m2": 6.0, "asymmetry": 0.67, "isotope": "14N", "quadrupole_coupling_size_MHz": 2.96, "highest_NQR_line_MHz": 2.72}, "N6": {"Vzz_1e21_V_per_m2": -6.28, "asymmetry": 0.48, "isotope": "14N", "quadrupole_coupling_size_MHz": 3.1, "highest_NQR_line_MHz": 2.7}, "H1": {"Vzz_1e21_V_per_m2": 3.92, "asymmetry": 0.11, "isotope": "2H", "quadrupole_coupling_size_MHz": 0.271, "highest_NQR_line_MHz": 0.211}, "H2": {"Vzz_1e21_V_per_m2": 3.83, "asymmetry": 0.12, "isotope": "2H", "quadrupole_coupling_size_MHz": 0.265, "highest_NQR_line_MHz": 0.206}, "H3": {"Vzz_1e21_V_per_m2": 2.33, "asymmetry": 0.23, "isotope": "2H", "quadrupole_coupling_size_MHz": 0.161, "highest_NQR_line_MHz": 0.13}, "H4": {"Vzz_1e21_V_per_m2": 2.37, "asymmetry": 0.23, "isotope": "2H", "quadrupole_coupling_size_MHz": 0.164, "highest_NQR_line_MHz": 0.132}, "H5": {"Vzz_1e21_V_per_m2": 3.03, "asymmetry": 0.14, "isotope": "2H", "quadrupole_coupling_size_MHz": 0.21, "highest_NQR_line_MHz": 0.165}, "H6": {"Vzz_1e21_V_per_m2": 2.45, "asymmetry": 0.24, "isotope": "2H", "quadrupole_coupling_size_MHz": 0.169, "highest_NQR_line_MHz": 0.137}, "H7": {"Vzz_1e21_V_per_m2": 2.19, "asymmetry": 0.16, "isotope": "2H", "quadrupole_coupling_size_MHz": 0.152, "highest_NQR_line_MHz": 0.12}, "H8": {"Vzz_1e21_V_per_m2": 2.51, "asymmetry": 0.23, "isotope": "2H", "quadrupole_coupling_size_MHz": 0.174, "highest_NQR_line_MHz": 0.14}, "H9": {"Vzz_1e21_V_per_m2": 3.71, "asymmetry": 0.11, "isotope": "2H", "quadrupole_coupling_size_MHz": 0.256, "highest_NQR_line_MHz": 0.2}, "H10": {"Vzz_1e21_V_per_m2": 3.99, "asymmetry": 0.1, "isotope": "2H", "quadrupole_coupling_size_MHz": 0.276, "highest_NQR_line_MHz": 0.214}}}, "structure": {"cell": {"a": 6.538, "b": 10.339, "c": 10.349, "alpha": 61.78, "beta": 82.72, "gamma": 72.6}, "sites": [["Na", "2i", 0.2397, 0.4728, 0.5968], ["Cu", "1a", 0, 0, 0], ["C", "2i", 0.0526, 0.6703, 0.8022], ["C", "2i", 0.1034, 0.0859, 0.1984], ["C", "2i", 0.1012, 0.7091, 0.008], ["C", "2i", 0.3233, 0.9347, 0.6084], ["C", "2i", 0.4711, 0.2685, 0.1898], ["C", "2i", 0.4835, 0.6945, 0.6031], ["O", "2i", 0.004, 0.328, 0.6053], ["O", "2i", 0.0861, 0.5884, 0.7425], ["O", "2i", 0.1823, 0.6575, 0.1307], ["O", "2i", 0.2106, 0.9508, 0.2628], ["O", "2i", 0.2091, 0.0687, 0.5432], ["O", "2i", 0.2801, 0.0076, 0.9141], ["O", "2i", 0.3952, 0.3273, 0.0634], ["O", "2i", 0.4257, 0.2563, 0.8192], ["O", "2i", 0.4876, 0.3873, 0.4569], ["N", "2i", 0.0163, 0.1445, 0.064], ["N", "2i", 0.0647, 0.18, 0.2635], ["N", "2i", 0.1313, 0.6189, 0.9396], ["N", "2i", 0.3601, 0.8418, 0.5417], ["N", "2i", 0.4093, 0.8773, 0.7425], ["N", "2i", 0.4313, 0.3565, 0.2621], ["H", "2i", 0.0629, 0.6958, 0.2998], ["H", "2i", 0.0643, 0.2313, 0.6024], ["H", "2i", 0.1225, 0.1363, 0.3695], ["H", "2i", 0.2292, 0.5076, 0.9895], ["H", "2i", 0.3242, 0.1017, 0.8827], ["H", "2i", 0.2975, 0.8846, 0.4375], ["H", "2i", 0.3328, 0.9653, 0.8414], ["H", "2i", 0.3385, 0.4687, 0.2117], ["H", "2i", 0.4394, 0.2715, 0.9036], ["H", "2i", 0.4303, 0.7952, 0.1968]], "relaxed_in": "r²SCAN+rVV10", "starting_structure": "a measured one from the Crystallography Open Database"}, "ground_state": {"method": "r²SCAN+rVV10", "program": "dft", "energy_above_hull_meV_per_atom": 18, "magnetic_order": "ferromagnetic", "kind_of_order_is_decided_in_this_method": false}, "notes_on_the_results": {"notes": ["By Löwdin's projections, Cu's d orbitals hold 9.29 electrons, and dxy + dx²−y² − (dxz + dyz)/2 − dz² is −0.59, with z along the axis of Vzz. These counts move charge from anions to cations, so they compare only between sites with like neighbours, and to about 0.03 electron. A positive imbalance makes Vzz more positive, but uneven p orbitals, which aren't counted, often outweigh it.", "Where the asymmetry is near 1, Vzz's sign and axis say little.", "The remaining notes are on the crystal's structure and ground state.", "Its volume ends 6% smaller than in the measured structure from which it began. The calculation leaves out thermal and zero-point expansion.", "The magnetic order is undecided, since the lowest states are too close to rank with confidence."]}, "run_times": {"this_property": ["r²SCAN+rVV10 single point with electric field gradients (65 atoms, 96 k-points, spin-polarised): 2.6 min on 16 vCPUs (AMD EPYC).", "r²SCAN+rVV10 single point (65 atoms, 96 k-points, spin-polarised): 3.3 min on 16 vCPUs (AMD EPYC).", "Together these used 94 vCPU-minutes."]}}